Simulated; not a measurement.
{"formula": "C12H36Cl2MoP4", "space_group": "I-42m", "property": "lattice thermal conductivity", "of": {"temperature_K": 600}, "method": {"name": "the phonons' Boltzmann equation with three-phonon, four-phonon and isotope scattering but none by spins, and wave-like tunnelling between branches, on forces from r²SCAN+rVV10", "program": "The DFT code, phono3py 4.13 and FourPhonon 1.3, with our own scripts for the force constants", "known_error": "In our tests near 300 K, some in PBEsol, crystals that were too anharmonic for this method or had imaginary modes came out at 0.3 to 4 times the measured value."}, "notes": ["The crystal is taken as perfectly ordered, and any mixing of its elements on one kind of site, as in a solid solution, would usually lower the conductivity, and greatly if their masses differ widely.", "The forces are those of the ferromagnetic state that was calculated, at 0 K. Heat that the spins carry is left out, and so is their scattering of phonons. That scattering would lower the lattice's part, above all where the spins are disordered. In our test at 300 K, MnF₂, MnO and MnTe, and NiO and Fe₂O₃ with a U, came out at 0.7 to 1.4 times their measured conductivities, but Cr₂O₃ at 3.4 times.", "An element's sites are numbered in the order in which the structure lists them.", "Wavevectors q are in the reciprocal axes of the conventional cell.", "The remaining notes are on the crystal's structure and ground state.", "Without a U, the gap in r²SCAN+rVV10 of a compound with moments on an open d shell can be several times too narrow.", "r²SCAN+rVV10 can choose the wrong magnetic order, or give one to a crystal that really has none."], "caution": "Some of these results are doubtful; see the notes after them.", "structure": {"cell": {"a": 9.385, "c": 11.92}, "sites": [["Mo", "2a", 0, 0, 0], ["C", "8i", 0.2283, 0.2283, 0.4163], ["C", "16j", 0.1293, 0.3378, 0.1197], ["P", "8i", 0.1846, 0.1846, 0.0348], ["H", "8i", 0.1496, 0.1496, 0.4437], ["H", "16j", 0.056, 0.4047, 0.0725], ["H", "16j", 0.0738, 0.2981, 0.1938], ["H", "16j", 0.0988, 0.2786, 0.6454], ["H", "16j", 0.1758, 0.3083, 0.3646], ["Cl", "4e", 0, 0, 0.2081]], "relaxed_in": "r²SCAN+rVV10", "starting_structure": "a calculated one from the Materials Project"}, "values": {"conductivity_W_per_m_K": null}, "ground_state": {"method": "r²SCAN+rVV10", "program": "dft", "energy_above_hull_meV_per_atom": 42, "magnetic_order": "ferromagnetic", "kind_of_order_is_decided_in_this_method": false}, "notes_on_the_results": {"notes": ["The conductivity isn't settled, since at 600 K the calculated widths of its phonons are on average 86.8% of their frequencies, counting none as over 100%, and we trust this perturbation theory only up to 8%. Without four-phonon scattering, whose calculated rates are unsure once they are so high, the mean width would be 23.0%. The fitted force constants give no imaginary phonon.", "Much of the heat would pass by tunnelling between modes, which this method overestimates in a crystal of weakly bound layers, chains or molecules. The solution itself came to 7.38 W/(m K), as a mean over directions. That and the figures below may be far off, and count as no values. In our tests, crystals that were too anharmonic mostly came out at 0.4 to 0.9 times their measured conductivities, but CuI at 4 times. The force constants were fitted to the forces in 36 randomly displaced supercells, with Born charges found by perturbation theory with PBEsol+U, on the crystal as relaxed in that, with a U of 4.38 eV on Mo.", "By direction, the solution came to 7.52 W/(m K) in the plane of a and b, and 7.12 along c. The lowest isn't settled, since much of it is tunnelling between modes, which this method overestimates across weakly bound layers or chains. The middle principal value, 7.52, may be too high, since 100% of it is tunnelling between modes, which this method overestimates across weakly bound chains or molecules.", "The heat capacity is 2.59 MJ/(m³ K). In displacements as large as classical thermal motion's, the cubic forces are 21% of the harmonic ones. The strongest bonds set that figure, which says little of a loosely held atom. Over all the modes, most of which carry little heat, the phonons' widths are on average 86.8% of their frequencies, and would be 23.0% without four-phonon scattering. Four-phonon collisions make 89% of the scattering of those that carry the heat.", "Half of the heat is carried by phonons below 38 cm⁻¹, and nine tenths below 846, in a spectrum that reaches 3152 and whose widest gap runs from 1478 to 3017. Half is carried by free paths of over 0.04 nm, in modes that hold 0.70% of the heat capacity. Half is carried by phonons that are faster than 1.4 km/s, and half by those that live longer than 0.04 ps. These medians follow whichever modes still carry the heat, so more scattering can raise them.", "By frequency, in steps of 100 cm⁻¹ from zero, the shares of the heat are 71, 1, 1, 0, 0, 0, 9, 6, 2 and 5%, with 5% above 1000. By branch, counted from the lowest at each wavevector, the first 6 carry 16, 12, 6, 30, 6 and 0%, and the other 159 together 31%.", "These are the 8 modes with the largest shares of the heat on this mesh of 150 wavevectors, each with its number of equivalent wavevectors, its frequency, speed and lifetime, and their joint share: branch 4 at q = (1/5, 1/5, 1/3), ×8, 38 cm⁻¹, 2.3 km/s, 0.04 ps, 6.7%; branch 4 at q = (4/5, 0, 0), ×4, 34 cm⁻¹, 1.8 km/s, 0.15 ps, 6.0%; branch 4 at q = (4/5, 1/5, 0), ×4, 36 cm⁻¹, 1.4 km/s, 0.23 ps, 5.3%; branch 4 at q = (1/5, 0, 1/3), ×8, 36 cm⁻¹, 2.7 km/s, 0.02 ps, 4.9%; branch 4 at q = (0, 0, 1/3), ×2, 34 cm⁻¹, 3.1 km/s, 0.03 ps, 3.8%; branch 2 at q = (1/5, 0, 0), ×4, 10 cm⁻¹, 1.5 km/s, 0.08 ps, 3.6%; branch 2 at q = (1/5, 1/5, 0), ×4, 25 cm⁻¹, 2.3 km/s, 0.04 ps, 3.5%; branch 1 at q = (2/5, 2/5, 0), ×4, 32 cm⁻¹, 1.8 km/s, 0.07 ps, 3.0%. The modes nearest Γ also stand for the longer waves that the mesh misses, so their shares, and those of the lowest frequencies, depend on the mesh. The four-phonon rates are sampled at random, so the lifetime and share of a mode that is scattered mostly that way can be far off.", "It would be 1% higher without four-phonon scattering, the same with one isotope of each element, and the same by relaxation times. Tunnelling between modes gives 100% of it, or 7.4 W/(m K), which is left out of the shares of the heat above. In grains of 100 nm, whose walls scatter every phonon, it is 7.38 W/(m K), or 100% as much. That includes 7.4 W/(m K) of tunnelling, which was calculated again with the walls' scattering added to the modes' widths. Of the heat in those grains, tunnelling aside, half is carried below 38 cm⁻¹ and nine tenths below 846, and the lowest three branches carry 33%. Tunnelling isn't calculated again for the mean values without four-phonon scattering and with one isotope of each element, but is held at 7.4 W/(m K).", "By the fitted force constants, the lowest optical mode at Γ is 25 cm⁻¹, moving the atoms mostly perpendicular to c, with 56% of its kinetic energy on C (31% on C2 and 25% on C1), 33% on H (14% on H2) and 11% on P; and the lowest mode of the waves that double the cell, at q = (1/2, 0, 1/2), is 18 cm⁻¹, moving the atoms mostly perpendicular to c, with 32% of its kinetic energy on C (20% on C2 and 13% on C1), 26% on P, 20% on Mo and 12% on Cl. Under 40 cm⁻¹ the fit can be off by tens of cm⁻¹, and can hide a weak instability. A mode can be low because its atoms are heavy, so these shares needn't show which atom is held most loosely.", "At 600 K its phonons are strongly damped. Heat then also shifts their frequencies, which is left out, and can change the value by a third or more. The widths and the four-phonon share may be too high, and the conductivity too low, since the crystal has stiff bonds, with phonons up to 3152 cm⁻¹, and where such bonds swing, as in a molecular ion, this method can overstate four-phonon scattering. Hydrogen's zero-point motion is large, and its effect on the force constants is left out. In our test, r²SCAN gave LiH 1.5 times its measured conductivity, and NaH 3 times a pressed pellet's.", "Its harmonic spectrum, by frozen waves, leaves it unsettled whether any mode is imaginary. The lowest came out at 10i cm⁻¹ at the zone-boundary point q = (0, 0, 1).", "The remaining notes are on the crystal's structure and ground state.", "The magnetic order is undecided, since the lowest states are too close to rank with confidence. The spins lie 8.9 Å or more apart and hardly couple, so they would be paramagnetic at all but the lowest temperatures.", "The gap depends on the order: in r²SCAN+rVV10 and on the same k-points, another state, with opposed spins and no net moment, has a gap that is 0.08 eV wider."]}, "run_times": {"this_property": ["Drawing of randomly displaced supercells: 7 s on 4 vCPUs (AMD EPYC).", "r²SCAN+rVV10 single point, 40 runs (spin-polarised): from 18 s (165 atoms, 4 k-points) to 2.0 min (275 atoms, 9 k-points) on 16 vCPUs, summing to 30 min.", "PBEsol+U single point, 2 runs (55 atoms, 16 k-points, spin-polarised): 18 to 37 s each on 4 vCPUs (Intel Xeon).", "PBEsol+U search for the lowest filling of the orbitals (55 atoms, 2×2×2 k-mesh, spin-polarised, light settings): 28 s on 4 vCPUs (Intel Xeon).", "PBEsol+U relaxation, 2 runs (55 atoms, spin-polarised): 31 s (75 k-points, 2 steps) and 49 s (16 k-points, 13 steps) on 16 vCPUs (Intel Xeon).", "PBEsol+U single point with band energies, 2 runs (55 atoms, 75 k-points, spin-polarised): 35 s (bands at 15 k-points) and 53 s (bands at 38 k-points) on 16 vCPUs (Intel Xeon).", "PBEsol+U DFPT permittivity and Born charges with their ground state (55 atoms, 16 k-points, further k-points of its own for the field's response, spin-polarised): 40 s on 16 vCPUs (Intel Xeon).", "phono3py and FourPhonon, phonon Boltzmann transport with three-phonon scattering and randomly sampled four-phonon processes, after a fit of force constants to given forces (55 atoms, 150 three-phonon q-points): 11 min on 16 vCPUs (AMD EPYC).", "Together these used 12 vCPU-hours."]}}